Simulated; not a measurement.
{"formula": "Zr2ON2", "space_group": "P1", "property": "band gap under pressure", "method": {"name": "r²SCAN, from cells of slightly less and more volume with the shape and atoms relaxed, at 0 K", "program": "dft", "known_error": "In our tests of r²SCAN on nine mostly stiff crystals without moments, the gap's dE/d ln V was on average 1.0 eV from the measured one and its dE/dP 7 meV per GPa, though a soft crystal's error per GPa can be many times that."}, "notes": ["The remaining notes are on the crystal's structure and ground state.", "The gap in r²SCAN is typically 20 to 30% too narrow, by our tests."], "caution": "Some of these results are doubtful; see the notes after them.", "structure": {"cell": {"a": 8.772, "b": 8.777, "c": 8.796, "alpha": 109.43, "beta": 109.42, "gamma": 109.43}, "sites": [["Zr", "1a", 0, 0, 0], ["Zr", "1a", 0.0034, 0.5009, 0.4927], ["Zr", "1a", 0.0417, 0.7843, 0.3204], ["Zr", "1a", 0.2204, 0.7494, 0.0427], ["Zr", "1a", 0.2468, 0.0384, 0.7793], ["Zr", "1a", 0.255, 0.5306, 0.274], ["Zr", "1a", 0.2833, 0.3145, 0.5337], ["Zr", "1a", 0.4686, 0.2919, 0.2493], ["Zr", "1a", 0.5011, 0.0689, 0.5691], ["Zr", "1a", 0.5083, 0.5642, 0.0707], ["Zr", "1a", 0.5472, 0.7828, 0.8189], ["Zr", "1a", 0.7258, 0.2554, 0.0321], ["Zr", "1a", 0.7561, 0.5425, 0.7958], ["Zr", "1a", 0.7682, 0.0334, 0.2855], ["Zr", "1a", 0.7939, 0.8163, 0.5347], ["Zr", "1a", 0.9738, 0.2852, 0.7532], ["O", "1a", 0.2691, 0.9977, 0.0209], ["O", "1a", 0.2881, 0.5862, 0.5601], ["O", "1a", 0.4779, 0.9811, 0.7651], ["O", "1a", 0.4828, 0.814, 0.0487], ["O", "1a", 0.5336, 0.2929, 0.51], ["O", "1a", 0.7093, 0.0237, 0.5082], ["O", "1a", 0.7205, 0.2746, 0.3046], ["O", "1a", 0.9924, 0.5461, 0.7497], ["N", "1a", 0.0186, 0.7618, 0.5628], ["N", "1a", 0.0258, 0.2645, 0.5219], ["N", "1a", 0.0286, 0.0806, 0.7959], ["N", "1a", 0.2144, 0.2612, 0.255], ["N", "1a", 0.222, 0.4937, 0.0114], ["N", "1a", 0.2513, 0.0718, 0.5507], ["N", "1a", 0.3071, 0.8094, 0.3191], ["N", "1a", 0.4964, 0.303, 0.0142], ["N", "1a", 0.5145, 0.5245, 0.8152], ["N", "1a", 0.528, 0.5654, 0.3303], ["N", "1a", 0.7394, 0.7598, 0.7379], ["N", "1a", 0.7636, 0.3014, 0.8239], ["N", "1a", 0.7889, 0.7995, 0.2727], ["N", "1a", 0.7944, 0.0447, 0.0563], ["N", "1a", 0.9824, 0.4986, 0.2432], ["N", "1a", 0.984, 0.7709, 0.0531]], "relaxed_in": "r²SCAN", "starting_structure": "a calculated one from the Materials Project"}, "values": {"gap_slope_with_pressure_meV_per_GPa": -3.5, "gap_slope_with_log_volume_eV": 0.74, "least_direct_gap_slope_with_log_volume_eV": 0.03, "hydrostatic_bulk_modulus_GPa": 213}, "ground_state": {"method": "r²SCAN", "program": "dft", "energy_above_hull_meV_per_atom": 0, "band_gap_eV": 2.09, "magnetic_order": "none"}, "notes_on_the_results": {"notes": ["With 2% less and more volume (steps of 0.02 in ln V), and the shape and atoms relaxed, the pressure changes by +4.45 and −4.08 GPa, which is a bulk modulus of 213 GPa. Each 1% of volume changes a by 0.33%, b by 0.33% and c by 0.34%, and the angles too.", "The r²SCAN gap changes by −15 meV when squeezed and by +14 meV when stretched, so dE/d ln V is 0.74 eV and dE/dP is −3.5 meV per GPa.", "The least direct gap changes by −1 meV when squeezed and by 0 meV when stretched, so its dE/d ln V is 0.03 eV and its dE/dP is −0.1 meV per GPa.", "A slope of under 1 eV in the volume is within the method's error, so even its sign is unsure."]}, "run_times": {"this_property": ["r²SCAN relaxation in a fixed cell, 9 runs (40 atoms, 96 k-points): from 1.9 min (3 steps) to 3.4 min (5 steps) on 16 vCPUs (AMD EPYC), summing to 23 min.", "r²SCAN single point with band energies, 3 runs (40 atoms, 3×3×3 k-mesh, bands at 54 k-points): 39 to 52 s each on 16 vCPUs (AMD EPYC), summing to 2.2 min.", "Together these used 6.6 vCPU-hours."]}}